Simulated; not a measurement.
{"series": "SiH4* → SiH3* + H* on tetragonal MoSi₂(112)", "what_changes": "the layer that covers the face", "about": "These values are gathered from the members' own records, and the series may have further members that aren't given here. A pair of members is compared in the methods that have both. The methods disagree on it if two put it in opposite orders, each by more than any stated margin, and it's otherwise too close to tell if one is within that margin. Signs are counted likewise. A percentage is null where the mean size is within the margin. Agreement between methods doesn't show that they're right.", "quantities": [{"quantity": "the top above the free molecule, in eV", "methods_and_checks": ["Plane-wave PAW DFT. rev-vdW-DF2 made the structures and vibrations, from starts that learned potentials proposed, and r²SCAN+rVV10, optB88-vdW and RPBE are single points on those structures. optB88-vdW is close kin to rev-vdW-DF2, so their agreement shows little. RPBE has no dispersion, so it binds large fragments too weakly, to the slab and to each other. A star marks what is adsorbed. Energies are electronic, with no zero-point energy unless they say so. PET-MAD ran with D3 dispersion. A covered cell keeps its whole layer, and no barrier to getting through that is counted. Against 15 barriers of small molecules on Ru, Rh, Ir and NiAl, derived from measurements (three are those of functionals that match molecular beams, one of them RPBE), the mean absolute error was 0.41 eV (46% of the mean size) in rev-vdW-DF2, 0.50 (55%) in r²SCAN+rVV10, 0.35 (39%) in optB88-vdW and 0.16 (18%) in RPBE. On average rev-vdW-DF2 put the 7 from the gas 0.56 eV (77%) too low, the 5 splittings on the surface 0.29 eV (31%) too low and the 3 recombinations 0.28 eV (22%) too high. In rev-vdW-DF2, 29 differences between them of over 0.2 eV (0.87 on average) were 58% off, and 86% had the right sign. So rev-vdW-DF2 missed our pass mark (0.2 eV and 25%, with differences under 50% off and 85% right in sign). RPBE met it. Trends between faces are barely tested. No measured case had a halogen, a precursor or a large ligand, or was on Mo or a silicide. That check is of clean faces. Among spectators only two values were checked, water's binding among O on Ru and CO's barrier to burning among O on Rh (with 0.44 of a layer, against the measured 0.5), and the mean absolute error was 0.18 eV (20% of the mean size) in rev-vdW-DF2, 0.33 (37%) in r²SCAN+rVV10, 0.18 (21%) in optB88-vdW and 0.27 (30%) in RPBE. These are too few for a pass."], "members": [{"member": "none", "rev-vdW-DF2": 0.23, "r²SCAN+rVV10": 0.16, "optB88-vdW": 0.28, "RPBE": 0.7}, {"member": "C6H6*, 3 in the cell, or 1.8 a nm² (C6H6 is benzene, C6H6)", "note": "Its own record lists doubts.", "rev-vdW-DF2": 0.16, "r²SCAN+rVV10": 0.21, "optB88-vdW": 0.16, "RPBE": 0.69}, {"member": "(CH3)3CN*, 4 in the cell, or 2.4 a nm²", "rev-vdW-DF2": 0.75, "r²SCAN+rVV10": 0.75, "optB88-vdW": 0.75, "RPBE": 1.62}, {"member": "(Cp)*, 6 in the cell, or 3.6 a nm² (Cp is cyclopentadienyl, C5H5)", "note": "Its own record lists doubts. ", "rev-vdW-DF2": 0.85, "r²SCAN+rVV10": 0.83, "optB88-vdW": 0.82, "RPBE": 1.61}, {"member": "N(CH3)2*, 5 in the cell, or 4.0 a nm²", "note": "Its own record lists doubts.", "rev-vdW-DF2": 0.7, "r²SCAN+rVV10": 0.6, "optB88-vdW": 0.71, "RPBE": 1.69}, {"member": "PF3*, 5 in the cell, or 4.0 a nm²", "note": "Its own record lists doubts. ", "r²SCAN+rVV10": 0.4, "optB88-vdW": 0.56, "RPBE": 1.14}, {"member": "Cl*, 6 in the cell, or 4.8 a nm²", "note": "Its own record lists doubts.", "rev-vdW-DF2": 0.01, "r²SCAN+rVV10": -0.09, "optB88-vdW": 0.11, "RPBE": 0.92}, {"member": "Br*, 8 in the cell, or 6.5 a nm²", "note": "Its own record lists doubts. ", "rev-vdW-DF2": 0.34, "r²SCAN+rVV10": 0.26, "optB88-vdW": 0.38, "RPBE": 1.37}, {"member": "I*, 8 in the cell, or 6.5 a nm²", "note": "Its own record lists doubts. ", "rev-vdW-DF2": 0.91, "r²SCAN+rVV10": 0.91, "optB88-vdW": 1.02, "RPBE": 1.97}, {"member": "O*, 9 in the cell, or 7.3 a nm²", "note": "Its own record lists doubts. ", "rev-vdW-DF2": 0.4, "r²SCAN+rVV10": 0.49, "optB88-vdW": 0.34, "RPBE": 0.84}, {"member": "Cl*, 10 in the cell, or 8.1 a nm²", "note": "Its own record lists doubts. ", "rev-vdW-DF2": 0.98, "r²SCAN+rVV10": 0.9, "optB88-vdW": 1.09, "RPBE": 2.14}, {"member": "CO*, 12 in the cell, or 9.7 a nm²", "note": "Its own record lists doubts. ", "rev-vdW-DF2": 0.66, "r²SCAN+rVV10": 0.67, "optB88-vdW": 0.59, "RPBE": 1.69}, {"member": "F*, 12 in the cell, or 9.7 a nm²", "note": "Its own record lists doubts. ", "rev-vdW-DF2": 0.77, "r²SCAN+rVV10": 0.74, "optB88-vdW": 0.67, "RPBE": 1.48}, {"member": "O*, 15 in the cell, or 12.1 a nm²", "note": "Its own record lists doubts. ", "rev-vdW-DF2": 0.88, "r²SCAN+rVV10": 0.46, "optB88-vdW": 1.02, "RPBE": 1.14}, {"member": "F*, 18 in the cell, or 14.5 a nm²", "note": "Its own record lists doubts. ", "r²SCAN+rVV10": 0.66, "optB88-vdW": 0.95, "RPBE": 2.04}, {"member": "F*, 21 in the cell, or 16.9 a nm²", "note": "Its own record lists doubts. ", "rev-vdW-DF2": 1.46, "r²SCAN+rVV10": 1.36, "optB88-vdW": 1.41, "RPBE": 2.49}, {"member": "Si*, 21 in the cell, or 16.9 a nm²", "note": "Its own record lists doubts. ", "rev-vdW-DF2": 0.11, "r²SCAN+rVV10": 0.16, "optB88-vdW": 0.06, "RPBE": 0.64}, {"member": "Mo*, 24 in the cell, or 19.4 a nm²", "note": "On the lowest proposed path DFT couldn't converge this step's saddle, so the barrier is only an estimate, which may be too high or too low. Its own record lists doubts. ", "r²SCAN+rVV10": -3.49, "optB88-vdW": -3.04, "RPBE": -2.66}]}]}